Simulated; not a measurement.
{"formula": "Pr3Mn2Sb3O14", "space_group": "R-3m", "property": "magnetic ground state among collinear orders", "method": {"name": "r²SCAN+U (U = 1.7 eV on Mn)", "program": "our DFT code", "known_error": "On oxides and halides with a U in our tests, it told rightly whether a magnet has a net moment or is an antiferromagnet in 158 of 184, missed measured ordered moments by 0.3 μB on average, and gave an order to 10 of 11 that really have none. Its competing phases and elements may have used one too. Put on one zero, their energies agreed within 0.13 meV per atom in nine of ten, but about one magnetic run in fifty ended in another state."}, "notes": ["The moments are spins alone, and a site's is that within a sphere whose radius is about 0.4 of its atom's shortest bond.", "A label such as Mn1 counts that element's sites, in the structure's order.", "The values with spin–orbit coupling rest on a further run, with no atom moved and the spins started along c. All the others leave it out. That run, and the one without it on the same k-points, are VASP's in r²SCAN+U, since our DFT code can't add it with our PAW files that hold 4f electrons in the core. VASP's hold them there too.", "Pr is calculated as trivalent, with its 4f electrons held in the core, so their moment and levels are left out. Its PAW file is pslibrary's, regenerated with an added f projector that was set by agreement with VASP.", "Pr's filled 4f level can really lie above the anions' bands, and narrow the gap greatly.", "In our tests on oxides of divalent Mn or Ni, the gap in r²SCAN with a U was mostly too narrow, by up to 1.8 eV.", "The ground state's values with spin–orbit coupling are our DFT code's without it, plus the changes that VASP finds in r²SCAN+U, since our DFT code can't add it with our PAW files that hold 4f electrons in the core."], "caution": "Some of these results are doubtful; see the notes after them.", "structure": {"cell": {"a": 7.544, "c": 17.688}, "sites": [["Pr", "9d", 0.5, 0, 0.5], ["Mn", "3a", 0, 0, 0], ["Mn", "3b", 0, 0, 0.5], ["Sb", "9e", 0.5, 0, 0], ["O", "6c", 0, 0, 0.1133], ["O", "18h", 0.1314, 0.8686, 0.686], ["O", "18h", 0.1477, 0.8523, 0.4422]], "relaxed_in": "r²SCAN+U (U = 1.7 eV on Mn)", "starting_structure": "a calculated one from the Materials Project"}, "values": {"magnetic_order_without_4f_moments": "ferrimagnetic", "kind_of_order_is_decided_in_this_method": false, "net_moment_without_4f_moments_μB_per_formula_unit": 0.0, "site_moments_without_4f_moments_μB": {"Mn1": 4.07, "Mn2": -4.27}, "with_spin_orbit": {"sizes_of_spin_moments_without_4f_moments_μB": {"Mn": {"from": 4.09, "to": 4.28}}}, "without_it_on_the_same_k_points": {"sizes_of_spin_moments_without_4f_moments_μB": {"Mn": {"from": 4.09, "to": 4.28}}}, "list_of_orders": [{"order": "spins opposed in 2/3 of the Mn1–Mn2 pairs at 5.26 Å, 2/3 of the Mn1–Mn1 pairs at 7.33 Å and 2/3 of the Mn2–Mn2 pairs at 7.33 Å", "energy_meV_per_magnetic_atom": -1.3}, {"order": "the ground state's order (spins opposed in all of the Mn1–Mn2 pairs at 5.26 Å, none of the Mn1–Mn1 pairs at 7.33 Å and none of the Mn2–Mn2 pairs at 7.33 Å)", "energy_meV_per_magnetic_atom": -1.2}, {"order": "spins opposed in half of the Mn1–Mn2 pairs at 5.26 Å, 1/3 of the Mn1–Mn1 pairs at 7.33 Å and 1/3 of the Mn2–Mn2 pairs at 7.33 Å", "energy_meV_per_magnetic_atom": -1.0}, {"order": "parallel spins", "energy_meV_per_magnetic_atom": 0}]}, "ground_state": {"method": "r²SCAN+U", "program": "our DFT code", "energy_above_hull_meV_per_atom": 0}, "notes_on_the_results": {"notes": ["By their coarse meshes of k-points, the list's energies can be several meV off.", "The magnetic order is undecided, since the lowest states are too close to rank with confidence. One of them has a net moment of 5.0 μB per formula unit, and the values are for another. Spins are opposed in all of the Mn1–Mn2 pairs at 5.26 Å and in none of the Mn1–Mn1 pairs at 7.33 Å.", "No state is clearly lower than this one, of those found from seven collinear starts. The list's distances and energies, per Mn, are from rougher runs with fewer k-points, on the structure relaxed from parallel spins. With the full k-points, and relaxed only where that promised a gain, this state lies 1.2 meV per Mn below parallel spins. Relaxing this order promised next to no gain, so its structure is the one to which the parallel start relaxed. In the rougher runs, an opposed order at −0.9 meV per Mn has a gap in r²SCAN+U that is 0.12 eV wider than parallel spins'. The list leaves out further states, from −0.9 up."]}}